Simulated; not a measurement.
{"formula": "Ce4Sn3Si", "space_group": "Pm", "property": "Bader charges", "method": {"name": "r²SCAN, with Bader's analysis of the density", "program": "our DFT code", "known_error": "In our tests on over 100 crystals, our DFT code's and VASP's mean charges of an element differed by 0.01 e in the median, and by about 0.3 e at most, in perchlorates, where our DFT code's match a calculation with all the electrons."}, "notes": ["Sites are numbered by element in the order of the structure's list, and are given only where an element's atoms differ by 0.05 e or more.", "A Bader charge is not an oxidation state: in a salt it's usually smaller, and in an alloy it also counts how the atoms share the space.", "Our own script averages the atoms' charges, and gives any maximum of the density on a bond between two like atoms of a non-metal or metalloid to those atoms.", "The values leave out spin–orbit coupling.", "The remaining notes are on the crystal's structure and ground state.", "r²SCAN leaves the 4f electron of trivalent Ce at the Fermi level, which can make an insulator a metal. A partly filled 4f shell has several states in r²SCAN, and a calculation can end in one that is up to 0.1 eV per atom above the lowest.", "r²SCAN can give a metal moments that are too large, or that the real one lacks, and can choose the wrong order."], "caution": "Some of these results are doubtful; see the notes after them.", "values": {"mean_charges_e": null}, "structure": {"cell": {"a": 6.281, "b": 4.298, "c": 8.734, "beta": 90.29}, "sites": [["Ce", "1a", 0, 0, 0], ["Ce", "1a", 0.2497, 0, 0.5264], ["Ce", "1b", 0.4821, 0.5, 0.8718], ["Ce", "1b", 0.7591, 0.5, 0.3817], ["Sn", "1a", 0.5284, 0, 0.1535], ["Sn", "1a", 0.7435, 0, 0.6606], ["Sn", "1b", 0.2279, 0.5, 0.2376], ["Si", "1b", 0.0169, 0.5, 0.7356]], "relaxed_in": "r²SCAN", "starting_structure": "a calculated one from the Open Quantum Materials Database"}, "ground_state": {"method": "r²SCAN", "program": "our DFT code", "energy_above_hull_meV_per_atom": 37, "magnetic_order": "antiferromagnetic"}, "notes_on_the_results": {"notes": ["A run for this analysis departs from the ground state's: a moment differs by 2.11 μB. So one of the two isn't converged, or they are in different states. For that reason its figures, which follow, don't count as the crystal's values.", "Bader charges, in e, as each element's mean: Ce +1.26, Sn −1.22 and Si −1.41.", "Where an element's atoms differ, their charges by site are: Ce1 +1.29, Ce2 +1.27, Ce3 +1.23, Ce4 +1.26, Sn1 −1.23, Sn2 −1.18 and Sn3 −1.23.", "The atoms' regions have mean volumes, in Å³, of: Ce 25.4, Sn 34.8 and Si 30.0.", "The remaining notes are on the crystal's structure and ground state.", "One compound that might be among its lowest competing phases, Ce₅Sn₄ (structure by analogy, space group P4_12_12, with 36 atoms in its primitive cell), went uncalculated, so the energy above the hull may be too low.", "In its magnetic order, a distortion shifts atoms by up to 0.02 Å, which is averaged out in the structure that is given."]}, "run_times": {"this_property": ["Our DFT code, r²SCAN single point with Bader charges (16 atoms, 180 k-points, spin-polarised): 76 min on 16 vCPUs (Intel Xeon)."]}}